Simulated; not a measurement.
{"formula": "Be2B", "space_group": "Fm-3m", "property": "relaxed structure and ground state", "method": {"name": "optB86b-vdW", "program": "VASP 6.6.1", "in_general": "The crystal is relaxed with density functional theory in VASP, a plane-wave PAW code, using optB86b-vdW, a nonlocal van der Waals functional, with spin. DFT starts from a learned potential's guess (PET-MAD or PET-OMat) where that lies near the starting structure, and from the starting structure too where the guess goes far. A few collinear magnetic orders are tried wherever a moment survives, and the relaxation keeps the starting symmetry unless such an order lowers it. All this is at 0 K, for perfectly ordered crystals, without zero-point energy, spin–orbit coupling or a Hubbard U. VASP gives the energies, forces and stresses, and our own optimiser moves the atoms and the cell, with the stress corrected for the finite cutoff."}, "structure": {"cell": {"a": 4.57}, "sites": [["Be", "8c", 0.25, 0.25, 0.25], ["B", "4a", 0, 0, 0]], "relaxed_in": "optB86b-vdW", "starting_structure": "a measured one from the Crystallography Open Database", "before_relaxation": {"space_group": "Fm-3m", "cell": {"a": 4.67}, "sites": [["Be", "8c", 0.25, 0.25, 0.25], ["B", "4a", 0, 0, 0]]}}, "values": {"volume_Å3_per_atom": 7.95, "density_g_per_cm3": 2.01, "formation_energy_eV_per_atom": 0.016, "band_gap_eV": 0.0, "magnetic_order": "none"}, "measured": ["Measured at an unlisted temperature: a = 4.670 Å (Wyckoff, Crystal Structures, volume 1, 1963; COD 9009052). The relaxed volume is 6.3% smaller."], "notes_on_the_results": {"notes": ["Relaxed Be₂B: space group Fm-3m, 3 atoms in the primitive cell, 7.95 Å³ per atom, 2.01 g/cm³", "Neighbours: Be has 4 B at 1.98 Å and 6 Be at 2.28 Å [BeB₄ tetrahedron]. B has 8 Be at 1.98 Å [BBe₈ cube].", "Formation energy: 0.016 eV per atom, from hcp Be (space group P6_3/mmc) and α-rhombohedral B (space group R-3m).", "Magnetism: no moments survive from a start with parallel spins.", "Band gap (optB86b-vdW): none, so it is a metal. The density of states at the Fermi level, averaged over about 0.1 eV, is 0.25 per eV per atom."]}, "run_times": {"this_calculation": ["VASP, optB86b-vdW single point (3 atoms, 6×6×6 k-mesh, spin-polarised, light settings): 7 s on 16 vCPUs (Intel Xeon).", "The learned potential PET-OMat, finite-difference Hessian to precondition DFT's relaxation, 2 runs (3 atoms): 9 to 10 s each on 4 vCPUs (AMD EPYC).", "VASP, optB86b-vdW relaxation, 2 runs (3 atoms): 12 s (9×9×9 k-mesh, 2 steps) and 26 s (17×17×17 k-mesh, 3 steps) on 16 vCPUs.", "VASP, optB86b-vdW single point with band energies (3 atoms, 12×12×12 k-mesh, bands at 145 k-points): 13 s on 16 vCPUs (Intel Xeon).", "Together these used 17 vCPU-minutes."]}}